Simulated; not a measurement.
{"material": "amorphous Ge₄₆Sb₁₆Se₃₈", "family": "selector and phase-change alloys", "design": {"base": "Ge", "second": "Se", "second_percent": 38, "third": "Sb", "third_percent": 16, "fourth": null, "fourth_percent": 0}, "nominal_atomic_percent": {"Ge": 46.0, "Sb": 16.0, "Se": 38.0}, "method": "A learned potential (a NEP) cooled 6 melts of about 100 atoms (starting temperature 1200 K) at 0.7 K/ps, under 0.3 GPa, and another, PET-MAD, annealed them. r²SCAN+rVV10 then relaxed each glass's atoms and volume at 0 K. The melts were cooled under a load, which was chosen to bring six trial glasses near their measured densities. So fast a quench leaves more disorder than a real glass has, and the composition may really crystallise or unmix. VASP then calculated the cells in r²SCAN+rVV10 at one k-point, without spin. A cell counts as relaxed if no force is over 0.15 eV/Å. A learned potential proposes how the ions follow a strain or a field, and directions in which it slides are pinned. That can leave one cell's modulus a fifth too high. The moduli are Voigt's averages, an upper bound. Neighbours are counted within 0.4 Å of the sum of their covalent radii but not across four-membered rings, and their means are over the atoms. The mean bond length averages each kind of bond's median. The formation energy is from the elements' crystals and molecules, whose runs had their own cutoff and k-meshes, with no correction. The electrons' responses are plain r²SCAN's. The spectrum is of independent electrons on a finer mesh, with the empty bands raised by HSE06's shift. Tauc's line is fitted where α is 100,000 to 400,000 per cm. The index is at 1550 nm, from that spectrum alone. The index leaves out the defects' absorption, below the Tauc gap or under 0.25 eV in r²SCAN. A nearly gapless cell's index can be a fifth from the others'.", "check_against_measurements": {"summary": "Against measurements on chalcogenide films and glasses, this method's mean error, and its root-mean-square error in a change, were: density 3% low and 4% (32 cases, and 1 with no value); Young's modulus 14% low and 20% (32 cases); index 7% high and 11% (18 cases); dielectric constant κ 4% high and 24% (8 cases, and 2 with no value); Tauc gap 22% low and 29% (27 cases). Over amorphous materials of all sorts, they were 1% high and 2% for 50 bond lengths, and 1% high and 13% for 53 coordination numbers. Between like materials the Tauc gap did no better than predicting no change. There were too few cases to judge dielectric constant κ. No formation energy or thermal conductivity was compared.", "properties": {"density": {"bar": "met", "least_change_taken_as_resolved": "10%"}, "Young's modulus": {"bar": "missed, with an error in a change of 20%, against a bar of 13% and 44% for predicting no change", "least_change_taken_as_resolved": "22%"}, "refractive index": {"bar": "missed, with an error in a change of 11%, against a bar of 3.5% and 22% for predicting no change", "least_change_taken_as_resolved": "13%"}, "mean bond length": {"bar": "missed, with an error in a change of 2.7% among films, against a bar of 2% and 22% for predicting no change", "least_change_taken_as_resolved": "4%"}, "mean coordination number": {"bar": "missed, with an error in a change of 13% (15% among films), against a bar of 10% and 69% for predicting no change", "least_change_taken_as_resolved": "17%"}}, "failed": {"Tauc gap, between like materials": "an error in a change of 29%, against a bar of 9% and 24% for predicting no change"}}, "remarks": ["Tauc's line is fitted to the cells' mean r²SCAN spectrum of independent electrons, raised by that much, where α is 100,000 to 400,000 cm⁻¹."], "caution": "Some of these results are doubtful; see the notes after them.", "density_g_per_cm3": {"mean": 5.094, "standard_error": 0.029, "cells": 6}, "youngs_modulus_gpa": {"mean": 36.142, "standard_error": 1.077, "cells": 6}, "refractive_index": {"mean": 4.104, "standard_error": 0.078, "cells": 4}, "static_dielectric_constant": {"mean": 21.629, "standard_error": 2.532, "cells": 2}, "tauc_gap_ev": {"mean": 0.673, "standard_error": 0.062, "cells": 4}, "mean_coordination": {"mean": 3.113, "standard_error": 0.02, "cells": 6}, "mean_bond_length_angstrom": {"mean": 2.529, "standard_error": 0.002, "cells": 6}, "formation_energy_ev_per_atom": {"mean": -0.05, "standard_error": 0.002, "cells": 6}, "reuss_lower_bound_on_youngs_modulus_gpa": 34.16, "neighbours": {"Ge": {"Ge": {"number": 1.63, "median_distance_angstrom": 2.494}, "Sb": {"number": 0.583, "median_distance_angstrom": 2.697}, "Se": {"number": 1.591, "median_distance_angstrom": 2.431}}, "Sb": {"Ge": {"number": 1.677, "median_distance_angstrom": 2.697}, "Sb": {"number": 0.75, "median_distance_angstrom": 2.917}, "Se": {"number": 0.76, "median_distance_angstrom": 2.665}}, "Se": {"Ge": {"number": 1.925, "median_distance_angstrom": 2.431}, "Sb": {"number": 0.32, "median_distance_angstrom": 2.665}}}, "spectrum": {"note": "Near and below the gap it includes the defect states that so fast a quench leaves.", "photon_energy_ev": [0.2, 0.7, 1.2, 1.7, 2.2, 2.7, 3.2, 3.7], "epsilon_2": [0.0, 5.602, 5.959, 8.522, 11.447, 12.441, 13.236, 13.518]}, "notes_on_the_results": {"remarks": ["Cell 1 gave no response to a field. Its gap in r²SCAN is under 0.25 eV, which is too narrow for a finite field.", "Cell 3 gave no response to a field. The electrons didn't reach self-consistency.", "Cell 4's response to a field is kept, but is doubtful. Its gap in r²SCAN is under 0.25 eV on the spectrum's finer mesh, and defect levels often inflate such a cell's ε∞, which here is 15.5.", "Where a cell's gap on that mesh is over 0.25 eV, ε∞ is 13.8.", "HSE06's highest filled and lowest empty levels at Γ, which may be a defect's, lie 0.62, 0.70, 0.72, 0.64 eV apart in the cells. It puts the six levels on each side of the gap 0.31 eV further apart, on average, than r²SCAN does.", "The cells' own indices are 4.224, 3.968, 3.984, 4.259, and those cells' mean density is 5.075 g/cm³.", "These cells' mean spectrum absorbs at the index's wavelength (α is about 50,000 cm⁻¹), so that figure is the real part."]}, "run_times": ["melt and quench on a learned NEP in LAMMPS, and an anneal on PET-MAD-S 1.6, 6 runs (100 atoms): 921 to 1,628 s each on 4 vCPUs (AMD EPYC).", "r²SCAN+rVV10 relaxation in VASP, 6 runs (100 atoms): 739 to 1,120 s each on 16 vCPUs (AMD EPYC, Intel Xeon).", "r²SCAN response to a field in VASP, with no result, 2 runs: 130 to 5,190 s each on 16 vCPUs (AMD EPYC, Intel Xeon).", "r²SCAN+rVV10 elastic constants in VASP, 6 runs (100 atoms): 582 to 936 s each on 16 vCPUs (AMD EPYC, Intel Xeon).", "HSE06 levels in VASP, 4 runs (100 atoms): 95 to 155 s each on 16 vCPUs (AMD EPYC, Intel Xeon).", "r²SCAN optical spectrum in VASP, 4 runs (100 atoms): 285 to 610 s each on 16 vCPUs (AMD EPYC, Intel Xeon).", "r²SCAN response to a field in VASP, 2 runs (100 atoms): 1,699 to 2,162 s each on 16 vCPUs (AMD EPYC, Intel Xeon).", "r²SCAN+rVV10 force constants in VASP, 2 runs (100 atoms): 472 to 513 s each on 16 vCPUs (AMD EPYC)."]}